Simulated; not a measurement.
{"title": "GaCl(g) → GaCl*, on GaAs(001)-β2(2×4)", "sort": "adsorption of a growth species", "process": "epitaxy on GaAs from the vapour, or its doping, pretreatment or contamination", "equation": "GaCl(g) → GaCl*", "surface": "GaAs(001)-β2(2×4): two As dimers on top and one in a trench. It is clean. In the equation, * marks a group on the surface.", "molecules": ["gallium monochloride"], "series": [{"series": "adsorption of a growth species, as the reaction changes (crystal: GaAs; face: (001)-β2(2×4); cover: none)", "what_changes": "the reaction", "here": "GaCl(g) → GaCl*"}, {"series": "adsorption of a growth species, as the face changes (reaction: GaCl(g) → GaCl*; crystal: GaAs; cover: none)", "what_changes": "the face", "here": "(001)-β2(2×4)"}, {"series": "adsorption of a growth species, as the crystal changes (reaction: GaCl(g) → GaCl*; face: (001)-β2(2×4); cover: none)", "what_changes": "the crystal", "here": "GaAs"}], "method": {"slab": "The slab has 7 atomic layers, and was built at the bulk's r²SCAN+rVV10 lattice constants. Its lowest two layers are held, as is the underside's ending of H on three dangling bonds in four. The top's reconstruction and cover were chosen, and weren't tested against others. For this record DFT relaxed all but the 56 held atoms of the slab's 124 (Ga₄₄As₅₆H₂₄), in a periodic cell of 15.97 by 15.97 Å at 90° (2.55 nm²) that is 25 Å high.", "dft": "Plane-wave PAW DFT in our DFT code, with a cutoff of 510 eV (around which the plane waves fade out), the single k-point (0.25, 0.25), Gaussian smearing of 0.02 eV and a dipole correction. Each gas is one molecule in a box, at the same cutoff. Structures were converged on r²SCAN+rVV10's own forces, to 0.03 eV/Å unless a doubt says otherwise, by our optimiser, in which a learned potential only chooses the next point. Each energy is then a single point with a search for lower electronic states, magnetic ones included. The values in HSE06-D3(BJ), rev-vdW-DF2, RPBE and ωB97M-V are such single points on r²SCAN+rVV10's structures, and not those methods' own minima or saddles. RPBE has no dispersion term, so can put a state that dispersion binds, as it does a large adsorbed molecule, far too high.", "search": "Where a state's sites or forms were searched, that was done with the potential PET-MAD (PET-MAD-S 1.6, learned from r²SCAN without spin), with D3(BJ) added. DFT relaxed the lowest few, and its lowest is given, passing over any that were seen to have split or swapped atoms. A lower form may exist. Further starts, with the atom inside an opened dimer, were built by rule."}, "known_errors": ["This sort of step hasn't been checked against measurements. Where 17 of our saddles' energies from the gas were set against experiments, mostly for small molecules on silicon and metals, r²SCAN+rVV10 was off by 0.38 eV on average (70% of their mean size), and too low in 16. On the same structures the error was 0.30 eV (55%) in rev-vdW-DF2, 0.28 eV (51%) in RPBE.", "On our structures, mostly of non-metals, VASP's single points repeated 133 of r²SCAN+rVV10's barriers to 0.008 eV on average (1% of their mean size), and 159 reaction energies to 0.012 eV (1%). A finer k-mesh moved such values by under 0.01 eV on average (under 1%), and by 0.17 eV at most.", "Energies are electronic ones, extrapolated to no smearing, with no zero-point, thermal or entropy terms and no spin–orbit coupling. They hold for this slab and coverage, and the slab's size wasn't varied for this case."], "doubts": ["Some of these results are doubtful; see the notes after them."], "values": [{"quantity": "adsorption energy", "definition": "The energy with the molecule in the lowest place that was found, less that of the surface and the molecule apart, so it's negative where it binds. No path from the gas was calculated.", "eV": {"r²SCAN+rVV10": -2.45, "HSE06-D3(BJ)": -2.57, "rev-vdW-DF2": -1.81, "RPBE": -1.09, "ωB97M-V": -2.35}, "agreement": "The slab's 4 methods with dispersion agree on the sign, and span 0.76 eV, or 31% of r²SCAN+rVV10's value. RPBE, without dispersion, has the same sign as r²SCAN+rVV10."}], "states": {"about": "All of these are r²SCAN+rVV10's, unless a key names another method. An atom's number is its place in the cell, and a bonded neighbour is any atom within about 1.3 times the sum of the covalent radii, which at a saddle can be a mere contact. Bader's charges are left out where their basins were doubtful, and on a slab with covalent bonds between like atoms, where their signs can mislead. Löwdin's are on another scale, and are too positive by the electrons that their orbitals miss, as their mean shows. A slab's gap and edges are those of the whole thin slab at its k-points, surface states and underside included, so they aren't the material's own. Those points omit Γ, so they can overstate even the slab's gap, and serve only to compare states. Where a molecule has no bound empty level, its LUMO is a state of its box. The dipole is the whole cell's, and is positive where its positive end is on top.", "each": [{"state": "the surface", "formula": "Ga₄₄As₅₆H₂₄", "forms_relaxed_by_dft": 1, "loewdin_charges_e": {"mean of all atoms": 0.03}, "gap_eV": {"r²SCAN+rVV10": 1.58, "HSE06-D3(BJ)": 2.01}, "band_edges_from_the_vacuum_eV": {"r²SCAN+rVV10": {"highest_filled": -5.35, "lowest_empty": -3.77}, "HSE06-D3(BJ)": {"highest_filled": -5.57, "lowest_empty": -3.55}}, "dipole_e_Å": -0.85}, {"state": "GaCl in the gas", "formula": "GaCl", "bonded_neighbours_Å": {"Ga1": "Cl2 2.20", "Cl2": "Ga1 2.20"}, "loewdin_charges_e": {"Ga1": 0.37, "Cl2": -0.3, "mean of all atoms": 0.04}, "homo_lumo_gap_eV": {"r²SCAN+rVV10": 4.64, "HSE06-D3(BJ)": 5.15}}, {"state": "GaCl on the surface", "formula": "Ga₄₅As₅₆H₂₄Cl", "forms_relaxed_by_dft": 12, "bonded_neighbours_Å": {"Ga125": "As24 2.36, As28 2.36, Cl126 2.37", "Cl126": "Ga125 2.37, Ga11 2.46"}, "loewdin_charges_e": {"Ga125": 0.36, "Cl126": -0.18, "mean of all atoms": 0.03}, "gap_eV": {"r²SCAN+rVV10": 1.58, "HSE06-D3(BJ)": 2.02}, "band_edges_from_the_vacuum_eV": {"r²SCAN+rVV10": {"highest_filled": -5.37, "lowest_empty": -3.79}, "HSE06-D3(BJ)": {"highest_filled": -5.6, "lowest_empty": -3.57}}, "dipole_e_Å": -0.93, "positions_Å": "Ga11 9.76 1.85 13.96; As24 14.08 -0.30 12.84; As28 14.01 4.24 12.84; Ga125 13.68 1.96 13.35; Cl126 11.99 1.87 15.00"}]}, "notes_on_the_results": {"doubts": ["With the molecule on it, the slab's own As24–As28 parted, so the adsorption energy includes that opening."]}, "run_times": ["relaxations with the learned potential PET-MAD and D3(BJ) (126 atoms): 256 s on 8 vCPUs (AMD EPYC).", "r²SCAN+rVV10 relaxation in our DFT code, with the learned potential PET-MAD choosing the steps, 13 runs (124 to 126 atoms): 80 to 530 s each on 16 vCPUs (AMD EPYC, Intel Xeon).", "r²SCAN+rVV10 single point in our DFT code, with a search for lower electronic states, 13 runs (124 to 126 atoms): 179 to 237 s each on 16 vCPUs (AMD EPYC).", "rev-vdW-DF2 single point in our DFT code, with a search for lower electronic states, 2 runs (124 to 126 atoms): 123 to 262 s each on 16 vCPUs (AMD EPYC, Intel Xeon).", "RPBE single point in our DFT code, with a search for lower electronic states, 2 runs (124 to 126 atoms): 115 to 133 s each on 16 vCPUs (AMD EPYC).", "HSE06-D3(BJ) single point in our DFT code, with a search for lower electronic states (124 atoms): 35 s on one H200.", "ωB97M-V single point in our DFT code, with a search for lower electronic states (124 atoms): 103 s on one H200.", "r²SCAN+rVV10 relaxation of a molecule in our DFT code, with the learned potential PET-MAD choosing the steps (2 atoms): 15 s on 8 vCPUs (AMD EPYC).", "r²SCAN+rVV10 single point of a molecule in our DFT code, with a search for lower electronic states (2 atoms): 13 s on 8 vCPUs (AMD EPYC).", "rev-vdW-DF2 single point of a molecule in our DFT code, with a search for lower electronic states (2 atoms): 8 s on 8 vCPUs (AMD EPYC).", "RPBE single point of a molecule in our DFT code, with a search for lower electronic states (2 atoms): 5 s on 8 vCPUs (AMD EPYC).", "HSE06-D3(BJ) single point of a molecule in our DFT code, with a search for lower electronic states (2 atoms): 11 s on 8 vCPUs (AMD EPYC).", "ωB97M-V single point of a molecule in our DFT code, with a search for lower electronic states (2 atoms): 25 s on 8 vCPUs (AMD EPYC).", "HSE06-D3(BJ) single point in our DFT code, with a search for lower electronic states (126 atoms): 34 s on one H100.", "ωB97M-V single point in our DFT code, with a search for lower electronic states (126 atoms): 101 s on one H100."]}